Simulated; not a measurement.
{"formula": "Ti2NiPd", "space_group": "Pm", "property": "plasma frequency and Fermi velocity", "method": {"name": "r²SCAN", "program": "The DFT code and BoltzTraP2 26.3.1", "known_error": "In our tests on 28 metals, its plasma frequencies missed the measured ones by 13% in the median and were mostly too high, most of all in the magnets Fe and FeSn, at 1.7 and 2.6 times the measured."}, "notes": ["BoltzTraP2 interpolated the bands from 10544 irreducible k-points. The sums over the Fermi surface are at 300 K, without spin–orbit coupling. The plasma frequency is Drude's, unscreened. All electrons are taken to have one mean free path λ, which isn't calculated. Correlations that make electrons heavier are left out.", "These are the figures of the magnetic order that is given, and can change much with that order."], "caution": "The crystal's structure or ground state is in some doubt; see the notes after the results.", "values": {"plasma_frequency_eV": 3.3, "rms_fermi_velocity_1e5_m_per_s": 2.64, "resistivity_times_mean_free_path_1e-16_ohm_m2": 13.1, "lowest_plasma_frequency_eV": 2.77, "highest_plasma_frequency_eV": 4.1, "resistivity_times_mean_free_path_along_best_axis_1e-16_ohm_m2": 9.01, "resistivity_times_mean_free_path_along_worst_axis_1e-16_ohm_m2": 17.4}, "structure": {"cell": {"a": 2.773, "b": 4.378, "c": 4.798, "beta": 96.01}, "sites": [["Ti", "1a", 0, 0, 0], ["Ti", "1b", 0.1598, 0.5, 0.6018], ["Ni", "1a", 0.6036, 0, 0.4871], ["Pd", "1b", 0.5588, 0.5, 0.1324]], "relaxed_in": "r²SCAN", "starting_structure": "a calculated one from the Open Quantum Materials Database"}, "ground_state": {"method": "r²SCAN", "program": "dft", "energy_above_hull_meV_per_atom": 62, "magnetic_order": "antiferromagnetic", "kind_of_order_is_decided_in_this_method": false}, "notes_on_the_results": {"notes": ["The plasma frequency is 4.10 eV at 2° from the normal to the bc plane, 2.84 along b and 2.77 at 2° from c, with a root mean square of 3.30. On their own k-mesh, these sums have 0.86 states per eV and atom at the Fermi level.", "The resistivity times λ is 9.01 × 10⁻¹⁶ Ω m² normal to the bc plane, 16.6 along b and 17.4 along c, with a harmonic mean of 13.1.", "The remaining notes are on the crystal's structure and ground state.", "The magnetic order is undecided, since the lowest states are too close to rank with confidence. DFT often gives a metal weak moments that the real one lacks, so this one's may not be real."]}, "run_times": {"this_property": ["r²SCAN single point with band energies, 33 runs (8 atoms, 1,800 k-points, spin-polarised): from 32 s (bands at 440 k-points) to 4.7 min (bands at 615 k-points) on 16 vCPUs, summing to 34 min.", "BoltzTraP2, band interpolation and Boltzmann transport, 3 runs (8 atoms, 22 bands): from 7 s (194 irreducible k-points) to 14 s (1,320 irreducible k-points) on 4 vCPUs, summing to 29 s.", "BoltzTraP2, band interpolation and Boltzmann transport, 2 runs (8 atoms, 22 bands): 36 s (3,686 irreducible k-points) and 5.6 min (10,544 irreducible k-points) on 32 vCPUs (AMD EPYC).", "Together these used 12 vCPU-hours."]}}